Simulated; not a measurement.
{"formula": "Ba(PF6)F", "space_group": "P-1", "property": "point defect", "of": {"defect": "S on F's site", "site": ["F", "2i", 0.5048, 0.0045, 0.2964]}, "method": {"name": "r²SCAN supercell at one k-point, searched from several starting structures in PBEsol, corrected for its size, and set against HSE06's band edges", "program": "VASP 6.6.1, with our DFT code for the band edges and the permittivity, and pydefect 0.10.1 for the correction", "known_error": "Twenty-four acceptors' levels were 0.26 eV from measured ones on average, and mostly too deep; formation energies were 0.5 eV off for Schottky and Frenkel pairs, nearly all in halides, and a like calculation of neutral oxygen vacancies was 0.8 eV off."}, "notes": ["Only the nearest neighbours are listed, so longer bonds may be left out.", "The remaining notes are on the crystal's structure and ground state.", "The gap of a halide in r²SCAN is typically 25 to 35% too narrow, by our tests."], "caution": "Some of these results are doubtful; see the notes after them.", "structure": {"cell": {"a": 4.705, "b": 7.306, "c": 7.516, "alpha": 106.23, "beta": 102.12, "gamma": 90.3}, "sites": [["Ba", "2i", 0.1691, 0.3317, 0.2772], ["P", "2i", 0.3576, 0.1907, 0.7951], ["F", "2i", 0.1096, 0.0691, 0.8459], ["F", "2i", 0.1492, 0.1808, 0.5941], ["F", "2i", 0.2149, 0.386, 0.8942], ["F", "2i", 0.2837, 0.5905, 0.5946], ["F", "2i", 0.3951, 0.6865, 0.2478], ["F", "2i", 0.4367, 0.7954, 0.9973], ["F", "2i", 0.5048, 0.0045, 0.2964]], "relaxed_in": "r²SCAN", "starting_structure": "a guess, made by putting other elements into another crystal's structure, and relaxing or resizing it with learned potentials"}, "values": {"stable_charges": null, "transition_levels": null, "formation_energy_with_fermi_level_at_valence_band_top_eV": null, "formation_energy_with_fermi_level_in_mid_gap_eV": null}, "ground_state": {"method": "r²SCAN", "program": "our DFT code", "energy_above_hull_meV_per_atom": 0, "magnetic_order": "none"}, "notes_on_the_results": {"notes": ["Charges from +3 to −1 were calculated, in a supercell of 90 atoms whose images lie 10.7 Å apart. There, at one mean-value k-point, away from Γ, VASP relaxed 19 defect structures with PBEsol, and then, with r²SCAN, the best at each charge that the defect held. A relaxation stops, often at its first step in the second functional, once it is predicted to gain under 4 meV more in the first or 8 meV in the second, and that gain is counted. One that runs out of steps may have up to 50 meV left. The size correction (after Kumagai and Oba) uses a static permittivity of 6.5 to 7.9 by axis. Of three sites it is on the one that is lowest at a charge of −1, by 0.02 and 2.05 eV in PBEsol. Its other charges were started only there, and on another site its levels may differ. Of the seven sites that F has, only three were calculated.", "The band edges are HSE06's, by our DFT code, 8.7 eV apart. Aligned by the mean electrostatic potential, HSE06's valence-band top lies 1.01 eV below r²SCAN's, and its conduction-band bottom 0.45 eV above r²SCAN's, whose gap is 7.22 eV with the supercell's settings. Unless it is said below, a deep level stays put while those edges move, so its depth changes by that edge's shift.", "The defect's levels aren't settled, since at a charge of +3 a run didn't finish or didn't settle.", "The study goes on without counting those runs of the defect, so none of the numbers below is settled. As the Fermi level rises through the gap, the defect's charge goes from +3 to +2, then +1, then 0, then −1. (+3/+2) lies 1.12 eV above the valence-band top and 7.56 eV below the conduction-band bottom. (+2/+1) lies 1.41 eV above the valence-band top and 7.27 eV below the conduction-band bottom. (+1/0) lies 3.30 eV above the valence-band top and 5.38 eV below the conduction-band bottom. (0/−1) lies 4.15 eV above the valence-band top and 4.53 eV below the conduction-band bottom. A missing state could only deepen the acceptor level.", "At a charge of −1, it has 1 P at 2.03 Å, where F had 1 P at 1.60 Å, and lies 0.5 Å off the site. At a charge of 0, with one unpaired electron and 81% of the atoms' spin on one S, it has 1 P at 2.11 Å, where F had 1 P at 1.60 Å, and lies 0.5 Å off the site. At a charge of +1, it has 1 F at 1.68 Å, where F had 1 P at 1.60 Å (of which 1 P is now 2.17 Å away), and lies 0.6 Å off the site, and one F atom has moved 1.1 Å towards the defect's site. At a charge of +2, with one unpaired electron and 72% of the atoms' spin on one S, it has 1 F at 1.58 Å, where F had 1 P at 1.60 Å (of which 1 P is now 2.27 Å away), and lies 0.5 Å off the site, and one F atom has moved 1.5 Å towards the defect's site. At a charge of +3, it has 2 F at 1.57 Å, where F had 1 P at 1.60 Å (of which 1 P is now 2.32 Å away), and lies 0.7 Å off the site, and one F atom has moved 1.6 Å towards the defect's site.", "Formation energy, not settled: 2.15 eV with the Fermi level in mid-gap (−3.49 eV at the valence-band top and −2.19 eV at the conduction-band bottom), under the conditions of growth that favour the defect most, with chemical potentials, counted from the elements at 0 K, of 0.00 eV for S and −3.31 eV for F, in equilibrium with elemental S and solid Ba₂P₂S₆ from the Materials Project. Where the energy is below zero, the defect would form until it had moved the Fermi level.", "At a charge of 0 the defect can capture an electron from the conduction-band bottom, which frees 4.53 eV. Its luminescence isn't settled, since its levels aren't, so these numbers are only for information. The atoms then move, by 6.8 amu^½ Å in mass-weighted distance, and give 1.73 eV to phonons, so the emission peaks at 2.81 eV. Of that relaxation, 0.63 eV is the correction for the cell's size, mostly for the ions' polarisation beyond it. The motion and its forces are only those within the cell. By the forces that set off that motion, the phonons' mean energy is 56 meV, and so the Huang–Rhys factor is 31. That makes the band 0.73 eV wide at half its height in the cold, and 0.82 eV at 300 K. The two states' parabolas cross 1.1 eV up, which is the classical barrier to capture without light. Any error in HSE06's gap passes into these energies.", "At a charge of +3 at least one starting structure didn't settle, or rearranged the whole cell, and is left out."]}, "run_times": {"this_property": ["Our DFT code, r²SCAN single point (18 atoms, 45 k-points): 16 s on 4 vCPUs (Intel Xeon).", "Our DFT code, HSE06 single point (18 atoms, 24 k-points): 69 s on 16 vCPUs (Intel Xeon).", "Our DFT code, r²SCAN single point with band energies (18 atoms, 96 k-points, bands at 4 k-points): 17 s on 16 vCPUs (Intel Xeon).", "Our DFT code, r²SCAN DFPT Γ-point phonons, permittivity and Born charges with their ground state (18 atoms, 45 k-points, further k-points of its own for the field's response): 32 s on 16 vCPUs (AMD EPYC).", "pydefect, finite-size charge corrections, 20 runs: 2 to 4 s each on 4 vCPUs, summing to 53 s.", "Its runs, timed or not, include those on the perfect crystal, and any on an element, but not those behind its hull of competing phases."]}}